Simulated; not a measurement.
{"formula": "Ra3In4O9", "space_group": "R-3m", "property": "spin–orbit splittings at the band edges", "method": {"name": "r²SCAN with spin–orbit coupling", "program": "dft", "known_error": "In our tests on 11 semiconductors with no atom heavier than tellurium, r²SCAN's split-off energies were typically 5% under the measured ones (in Carrier and Wei, arXiv:cond-mat/0403409), while its gaps are usually too narrow, and its spin splittings have had only one test against measurement (Sakano et al., arXiv:1205.3005)."}, "notes": ["The bands, and so the gap, were made self-consistent with spin–orbit coupling, with no atom moved.", "The crystal has an inversion, which with time reversal keeps every level twofold, so no band's spins are split.", "Coordinates of k are in the reciprocal axes of the conventional cell.", "The remaining notes are on the crystal's structure and ground state.", "Nearly all the compounds of Ra from which the hull is built are copies of like elements' compounds, so a missing competing phase is likelier than usual.", "The gap of an oxide of Zn, Cd, In or tetravalent Sn in r²SCAN is often half the real one."], "values": {"r²SCAN_gap_without_the_coupling_eV": 1.98, "r²SCAN_gap_with_the_coupling_eV": 1.96, "valence_top_at": "zone-boundary point k = (0, 0, 1.5)", "conduction_bottom_at": "Γ", "valence_spin_splitting_meV": 0, "valence_spin_splitting_coefficient_α_eV_Å": 0, "conduction_spin_splitting_meV": 0, "conduction_spin_splitting_coefficient_α_eV_Å": 0}, "structure": {"cell": {"a": 5.971, "c": 24.62}, "sites": [["Ra", "3a", 0, 0, 0], ["Ra", "6c", 0, 0, 0.4217], ["In", "6c", 0, 0, 0.1595], ["In", "6c", 0, 0, 0.2822], ["O", "9e", 0.5, 0, 0], ["O", "18h", 0.1599, 0.8401, 0.777]], "relaxed_in": "r²SCAN", "starting_structure": "a guess, made by putting other elements into another crystal's structure, with its cell estimated from like compounds, by learned potentials and a fit to DFT's volumes"}, "ground_state": {"method": "r²SCAN", "program": "dft", "energy_above_hull_meV_per_atom": 0, "magnetic_order": "none"}, "notes_on_the_results": {"notes": ["Without the coupling, neither edge is a threefold level that lies clear of the other bands, so no split-off energy is given.", "The remaining notes are on the crystal's structure and ground state.", "The crystal's relaxation began in space group R32 with 16 atoms in the primitive cell, and ended within 0.03 Å of the higher symmetry of space group R-3m."]}, "run_times": {"this_property": ["r²SCAN+SOC single point with band energies (16 atoms, 49 k-points, with a search for the band edges over many further k-points): 3.5 min on 16 vCPUs (Intel Xeon)."]}}